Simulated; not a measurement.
{"material": "amorphous Al₆₇Sc₃₃ oxide", "nominal_atomic_percent": {"Al": 26.8, "O": 60.0, "Sc": 13.2}, "how_its_cells_were_made": "The learned potential PET-MAD-S 1.6 cooled 6 melts of about 100 atoms (starting temperature 3200 to 3800 K) at 71 to 83 K/ps, with its pressure corrected to DFT's, to 45% of their starting temperature, and then to 300 K in a few ps. VASP, in r²SCAN+rVV10 without spin, then relaxed each glass's atoms and volume at 0 K. Springs kept the hot anions from pairing. So fast a quench leaves more disorder than a real glass has, and the composition may really crystallise or unmix.", "cell": "Number 2 of 6. One cell's values scatter about the glass's.", "atoms_in_the_cell": {"Al": 27, "O": 60, "Sc": 13}, "structure": {"method": "A learned potential's quench, last relaxed in r²SCAN+rVV10 by our DFT code.", "cubic_cell_side_angstrom": 10.397, "positions_angstrom": {"Al": [[5.81, 5.69, 3.89], [5.03, 5.42, 7.3], [4.53, 1.88, 9.77], [8.24, 8.02, 3.33], [0.32, 5.7, 9.63], [5.16, 0.32, 2.21], [1.98, 3.29, 10.27], [6.1, 2.73, 3.59], [8.7, 6.46, 5.49], [5.4, 10.2, 7.56], [7.32, 3.27, 6.11], [7.62, 1.28, 8.64], [0.43, 9.25, 4.91], [5.68, 7.72, 5.35], [6.51, 4.16, 9.28], [9.92, 1.69, 6.47], [2.08, 0.2, 6.92], [1.58, 5.28, 2.2], [1.49, 3.75, 5.15], [0.45, 7.89, 7.59], [0.56, 0.48, 2.15], [2.38, 5.36, 7.79], [8.03, 0.92, 3.31], [5.99, 6.71, 10.18], [3.14, 1.93, 3.53], [5.81, 9.58, 10.38], [3.85, 9.84, 5.09]], "O": [[3.69, 6.66, 7.7], [9.32, 0.85, 9.28], [0.53, 2.4, 0.23], [7.19, 0.29, 10.27], [4.71, 0.65, 0.56], [8.29, 2.11, 7.06], [4.45, 2.84, 2.77], [6.6, 7.29, 3.83], [1.96, 6.89, 2.95], [8.08, 4.77, 5.52], [9.26, 8.12, 4.86], [1.4, 4.43, 9.04], [7.69, 9.72, 3.86], [8.9, 6.11, 3.5], [10.36, 2.98, 5.39], [9.29, 1.07, 2.15], [9.04, 3.92, 1.82], [5.41, 9.02, 1.7], [4.37, 5.89, 2.89], [7.27, 7.49, 6.34], [5.5, 1.48, 8.32], [0.56, 9.41, 3.17], [0.99, 1.46, 7.44], [7.97, 2.38, 4.3], [5.19, 5.95, 5.57], [2.04, 10.14, 5.24], [6.67, 5.34, 0.62], [0.45, 6.01, 1.0], [8.98, 5.77, 9.64], [4.35, 6.8, 0.23], [7.21, 10.17, 7.65], [3.83, 0.47, 6.73], [1.79, 1.56, 2.58], [1.0, 4.45, 3.6], [5.05, 3.52, 10.11], [3.72, 4.19, 7.6], [6.22, 5.94, 8.6], [5.56, 9.42, 5.88], [4.15, 0.41, 3.65], [2.48, 8.38, 0.76], [4.78, 9.22, 8.92], [8.89, 8.02, 1.65], [1.36, 6.81, 8.69], [7.01, 8.11, 9.98], [6.53, 1.35, 2.53], [6.5, 4.35, 3.09], [0.38, 9.9, 0.62], [2.8, 1.94, 9.5], [9.63, 6.57, 7.02], [1.19, 7.93, 5.93], [5.77, 2.62, 5.32], [6.2, 3.9, 7.42], [7.67, 2.9, 9.55], [3.96, 8.12, 4.56], [2.65, 4.33, 1.16], [9.49, 8.51, 8.63], [1.84, 5.21, 6.09], [9.77, 0.05, 5.78], [1.73, 9.38, 8.18], [2.89, 2.69, 5.12]], "Sc": [[4.76, 4.42, 1.53], [7.94, 9.49, 5.92], [8.77, 9.44, 10.29], [9.22, 4.03, 3.85], [8.99, 2.36, 0.56], [3.14, 8.01, 9.25], [2.47, 6.77, 4.95], [0.9, 0.76, 9.42], [8.59, 5.77, 1.35], [4.4, 2.57, 6.73], [0.72, 8.08, 1.66], [8.12, 7.05, 8.27], [3.87, 7.68, 2.05]]}}, "density": {"method": "The volume that VASP's r²SCAN+rVV10 gave after the learned potential's quench.", "known_error": "It was 4% from the measured density (root mean square) in 45 oxide glasses and dense films.", "g_per_cm3": 3.36}, "thermal_conductivity": {"method": "Calculated by the harmonic theory of Allen and Feldman, in r²SCAN+rVV10 without spin, by our plane-wave PAW DFT code. That relaxed the cell's atoms again at its volume, to 0.003 eV/Å, and found its force constants by perturbation theory, at 500 eV and Γ. They were interpolated to 4×4×4 wavevectors, with the long-ranged forces of the Born charges. A mode's diffusivity sums its couplings to the others by the heat flux, and we gave that sum's delta function a Gaussian's standard deviation of 1.4 meV, which is four spacings of the lower half of the modes. The modes have Bose–Einstein statistics, and the structure is frozen at every temperature. Anharmonicity, the long free paths of sound waves, any electrons' heat and a film's interfaces are left out.", "known_error": "It usually reads low, and it failed its check on films. For about 55 bulk oxide glasses at room temperature, it gave a median 0.8 of the measured value, and 0.65 to 1.1 for eight in ten. About a quarter of those were measured as diffusivities, which we multiplied by our own heat capacities. For 19 oxide and nitride films the median was 0.8 too, but that range was 0.5 to 1.6, and it predicted the changes between one laboratory's films no better than assuming none. In–Zn and In–Ga–Zn oxides read 0.45 to 0.75, and no oxide of Hf or Zr could be checked. Other temperatures are nearly unchecked, and the cold values can be much lower still, as Si₃N₄'s was at 100 K.", "cautions": ["Some of these results are doubtful; see the notes after them."], "at_300_k_w_per_m_k": 1.39, "along_x_y_and_z_at_300_k_w_per_m_k": [1.39, 1.35, 1.44], "by_temperature_w_per_m_k": {"100 K": 0.564, "150 K": 0.873, "200 K": 1.1, "250 K": 1.27, "300 K": 1.39, "400 K": 1.55, "500 K": 1.63, "600 K": 1.69}, "notes_on_the_results": {"cautions": ["In this cell, halving or doubling the Gaussian changes the value at 100 K by 10%."]}}, "dielectric_response": {"method": "Perturbation theory in r²SCAN+rVV10 by our DFT code, on a shifted 2×2×2 mesh, with the ions' part from the harmonic modes at Γ. One soft mode can dominate that part in a cell.", "known_error": "These weren't themselves checked against measurements. In 356 oxide cells both constants were a median 2% above those of a method in VASP, whose static constant erred by about 25% against measured oxides. That one was 1.6 to 1.8 times too high for five of nine films with much La or Zr, and only 0.4 to 0.6 of the four highest measured constants, those of Nb₂O₅, SrTa₂O₆, LaLuO₃ and a bismuth borate.", "electronic_dielectric_constant": 3.27, "static_dielectric_constant": 10.6, "mean_born_charges_e": {"Al": 2.8, "O": -2.02, "Sc": 3.52}}, "run_times": ["r²SCAN+rVV10 relaxation, perturbation theory with a field and Allen–Feldman sums in our DFT code (100 atoms): 378 s on 16 vCPUs (AMD EPYC)."]}